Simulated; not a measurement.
{"formula": "HfMn4Al", "space_group": "F-43m", "property": "magnetic moments under pressure", "method": {"name": "r²SCAN, from cells of slightly less and more volume with the shape and atoms relaxed, at 0 K", "program": "dft", "known_error": "In our tests of r²SCAN on three strongly magnetic metals, the net moment's fall with pressure was within 12% of the measured one in two of them, but three times too small in YFe₂, and in 29 crystals whose d ln m/d ln V was 1 or more, another meta-GGA found no magnetic order in half, and typically differed by a factor of two in the rest."}, "notes": ["r²SCAN can give V, Cr or Mn moments that are too large, or that the real metal lacks, and may then make it far too soft. In one test, on ten metals in which a third or more of the atoms were of those elements and had at least 1 μB, three bulk moduli were 24 to 43% below the measured ones, and the rest within 18%.", "The values leave out spin–orbit coupling.", "The remaining notes are on the crystal's structure and ground state.", "r²SCAN can give a metal moments that are too large, or that the real one lacks, and can choose the wrong order."], "caution": "The crystal's structure or ground state is in some doubt; see the notes after the results.", "structure": {"cell": {"a": 7.009}, "sites": [["Hf", "4a", 0, 0, 0], ["Mn", "16e", 0.6234, 0.6234, 0.6234], ["Al", "4c", 0.25, 0.25, 0.25]], "relaxed_in": "r²SCAN", "starting_structure": "a calculated one from the Alexandria database"}, "values": {"log_moment_slope_with_log_volume": 2.09, "hydrostatic_bulk_modulus_GPa": 81.0}, "ground_state": {"method": "r²SCAN", "program": "dft", "energy_above_hull_meV_per_atom": 76, "magnetic_order": "antiferromagnetic"}, "notes_on_the_results": {"notes": ["With 2% less and more volume (steps of 0.02 in ln V), and the shape and atoms relaxed, in the same magnetic order, the pressure changes by +1.82 and −1.41 GPa, which is a bulk modulus of 81.0 GPa.", "The integral of the spin density's size, which is 1.97 μB per atom, changes by −4.00% when squeezed and by +4.34% when stretched, so d ln m/d ln V is 2.09.", "The remaining notes are on the crystal's structure and ground state.", "In its magnetic order, a distortion strains the crystal by up to 1.0% and shifts atoms by up to 0.03 Å, which is averaged out in the structure that is given."]}, "run_times": {"this_property": ["r²SCAN relaxation in a fixed cell, 7 runs (12 atoms, 490 k-points, spin-polarised): from 29 s (2 steps) to 77 s (3 steps) on 16 vCPUs (Intel Xeon), summing to 5.2 min."]}}